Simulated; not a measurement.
{"formula": "Cu2Au4Ga", "space_group": "I4/mmm", "property": "optical response and colour of a metal", "method": {"name": "r²SCAN", "program": "dft", "known_error": "In our tests on 21 metals, its reflectance near 633 nm missed the measured one by 4 percentage points in the median, but by 19 to 28 in copper, TiN and AuAl₂, and in an earlier test by 38 in VN."}, "notes": ["The spectrum is that of independent particles, without local fields or spin–orbit coupling. The free electrons' damping isn't calculated, but taken as 0.1 eV. The transitions between bands are smeared by 0.1 eV, and their lifetimes, which would smooth peaks and dips, are left out.", "A reflectance is a flat surface's at normal incidence, and the colour is that of its mirror reflection in daylight. They and ε are means over polarisations. The film is free-standing and has that mean ε, and the sunlight is AM1.5G. The sphere is far smaller than the wavelength, and a value for a range is a mean over photon energy.", "r²SCAN puts the filled d bands of Cu and Au too high, so any transitions from them begin too low, in a true metal by some tenths of an eV.", "The lowest plasmon is taken as the first energy at which ε₁ rises through zero with an ε₂ under 2, or under 5 if that zero is sharp."], "structure": {"cell": {"a": 5.834, "c": 6.781}, "sites": [["Cu", "4c", 0, 0.5, 0], ["Au", "8f", 0.25, 0.25, 0.25], ["Ga", "2a", 0, 0, 0]], "relaxed_in": "r²SCAN", "starting_structure": "a calculated one from the Alexandria database"}, "values": {"unscreened_plasma_energy_of_free_electrons_eV": 6.65, "least_unscreened_plasma_energy_over_polarisations_eV": 6.31, "polarisation_of_plasmon_and_onset": "none, as they are those of the mean ε", "lowest_plasmon_eV": null, "interband_onset_eV": null, "reflectance_percent": {"450 nm": 54, "550 nm": 65, "633 nm": 69, "650 nm": 71}, "permittivity_at_633_nm": {"ε1": -11, "ε2": 11}, "interband_ε2": {"0.5 eV": 49, "0.75 eV": 52, "1 eV": 46, "1.25 eV": 32, "1.5 eV": 15, "2 eV": 11, "3 eV": 7.9, "5 eV": 5.2}, "plasmonic_quality_−ε1/ε2_at_633_nm": 1.0, "colour_CIELAB": {"L*": 84, "a*": 0, "b*": 10, "C*": 10}, "sunlight_absorbed_by_an_opaque_piece_percent": 27, "daylight_through_a_10_nm_film_percent": 35, "width_of_hyperbolic_range_eV": 0.0, "absorption_of_a_small_sphere_in_water_um2_per_um3": {"400 to 700 nm": 25, "700 to 1350 nm": 2.9}, "mean_interband_ε2_from_800_to_2500_nm": 39}, "ground_state": {"method": "r²SCAN", "program": "dft", "energy_above_hull_meV_per_atom": 40, "magnetic_order": "none"}, "notes_on_the_results": {"notes": ["The free electrons' plasma energy is 6.65 eV (6.8 across c and 6.3 along c). The mean ε₁ first rises through zero at 8.46 eV, but with an ε₂ of 2.8 that is too damped to count as a plasmon. With such a loss a zero counts only if its width is under a fifth of its energy, and this one's width is more than that energy. The mean ε has no plasmon up to 22 eV.", "The mean ε₂ of the transitions between bands is already over 1 at 0.3 eV, the lowest energy that is looked at, so no onset is given.", "At 633 nm, by axis, ε is −14 + 10i across c and −6.0 + 13i along c. Depending on the polarisation, it reflects 75% across c and 58% along c, a contrast of 17 points.", "The absorption of a small sphere of it in water has no strong, clear peak between 0.5 and 5 eV, but rises to 87 μm² per μm³ by 5 eV. The sphere's plasmon needs ε₁ near −3.5 and a small ε₂."]}, "run_times": {"this_property": ["r²SCAN single point with independent-particle optics (7 atoms, 8×8×8 k-mesh, 100 bands, k·p interpolation between the k-points): 68 s on 4 vCPUs (AMD EPYC)."]}}